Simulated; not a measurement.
{"formula": "LaAg3F6", "space_group": "P2_1/c", "property": "band gap", "method": {"name": "HSE06, without phonons or spin–orbit coupling, but for the values that name the coupling", "program": "dft", "known_error": "In our tests on 80 compounds of Cu or Ag, HSE06 missed the measured gap by 0.35 eV on average, and was usually too narrow."}, "notes": ["HSE06's band edges were sought on its k-mesh, at points where the ground state's bands lie at or near their edges, and where its own levels pointed to a narrower gap. So a place that symmetry doesn't fix is usually taken from those bands, and is only rough.", "Coordinates of k are in the reciprocal axes of the conventional cell."], "caution": "The crystal's structure or ground state is in some doubt; see the notes after the results.", "structure": {"cell": {"a": 7.295, "b": 5.592, "c": 7.894, "beta": 112.22}, "sites": [["Ag", "2a", 0, 0, 0], ["Ag", "4e", 0.1524, 0.0109, 0.675], ["La", "2d", 0.5, 0, 0.5], ["F", "4e", 0.162, 0.1633, 0.3705], ["F", "4e", 0.239, 0.707, 0.4529], ["F", "4e", 0.4461, 0.2356, 0.2191]], "relaxed_in": "r²SCAN", "starting_structure": "a calculated one from the Alexandria database"}, "values": {"band_gap_eV": 3.16, "gap_type": "indirect, but nearly direct", "valence_top_at": "near k = (0.37, 0.12, −0.01)", "conduction_bottom_at": "Γ", "least_direct_gap_eV": 3.19, "least_direct_gap_at": "Γ", "band_gap_with_spin_orbit_eV": 3.08}, "ground_state": {"method": "r²SCAN", "program": "dft", "energy_above_hull_meV_per_atom": 98, "band_gap_eV": 1.85, "magnetic_order": "none"}, "notes_on_the_results": {"notes": ["The gap with spin–orbit coupling is HSE06's, less the 0.08 eV that the coupling takes from the gap in r²SCAN on this structure.", "The remaining notes are on the crystal's structure and ground state.", "The crystal's relaxation moved far from the starting structure."]}, "run_times": {"this_property": ["HSE06 single point with band energies (20 atoms, 36 k-points, bands at 7 k-points): 34 s on 16 vCPUs (AMD EPYC).", "r²SCAN+SOC single point with band energies (20 atoms, 36 k-points, with a search for the band edges over many further k-points): 22 s on 16 vCPUs (AMD EPYC).", "Together these used 15 vCPU-minutes.", "Of these, the runs added for a study of the band edges with spin–orbit coupling (methods run: r²SCAN+SOC) used 5.9 vCPU-minutes.", "A calculation may also rest on runs that weren't added for it."]}}